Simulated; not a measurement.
{"film": "amorphous In–Ga–Mg oxide (In:Ga:Mg = 1:1:1)", "defect": "one added H", "method": "Plane-wave PAW DFT in our DFT code, at the one k-point (¼, ¼, ¼) and at the film's own fixed lattice. r²SCAN found the structures, with the middle of a smooth cutoff at 330 eV in the searches and then at 540 eV. HSE06, DD-PBE0 and HISS are single points at those structures, at 510 eV. DD-PBE0 has 1/ε∞ = 0.3 of exact exchange, by the film's calculated ε∞, and HISS is a double range-separated hybrid. An even number of electrons was relaxed without spin, and then tested for a lower magnetic state in r²SCAN, but in the hybrids only at saddles with a narrow gap. \"HSE06, relaxed\" is no single point, but has each structure converged again in HSE06. At each charge DFT relaxed starting structures about the site, and for a full shell that stayed there a learned potential proposed more. The lowest form at the site was taken, which needn't be the lowest in the cell. Where hops were searched, it then settled, step by step, into any lower minimum that it reaches with its electrons kept, either over less than 0.2 eV or, if that minimum is no hop away, by a way no higher than its lowest hop. Values are for the settled form unless they say otherwise. H was searched throughout one sphere, of radius 3.5 Å about an O, so its forms lie at different places. At +1 it's a hydroxyl. At −1 it was searched as H⁻ on metal, and separately as a hydroxyl beside two electrons that metals trap within 4.2 Å of the H, and a level takes the lower of those in each method unless it says otherwise. That second search mostly began by drawing two metals together as the O between them made way, or by making room for a lone pair on any Sn, Sb or Ge. It had no learned potential, hops or settling, so how fast its form arises is unknown, and charge 0 wasn't started from it. A formation energy has the Fermi level at the conduction edge, counts O from ½O₂ and H from ½H₂ at rest, and has Kumagai and Oba's correction for a charge's images. A level (q/q′) is the Fermi level at which those charges tie. Levels are counted from the same method's conduction edge in the perfect cell, with its atoms at rest, so a negative one is in the gap and a positive one in the band. A hop moves an O or H by over 1.5 Å to another site, or changes what an H is bonded to. It keeps any trapped electrons at every minimum and saddle on its way, and in r²SCAN has a barrier back of at least 0.15 eV. Its barrier is r²SCAN's highest saddle over the start, with no zero-point energy or correction for images. Where it has several, those within 0.1 eV of that one were tested too, and some lower ones, as where its prefactor is large. Its rate adds the waiting time over any of them that lengthens the wait by a quarter or more in some method. An untested one may still be the slowest. A rate is along that one way, and counts no time in any minimum but the start. A hop's end may fall further. A single hop may be undone, so these aren't the activation energies of diffusion. Rates are from harmonic transition-state theory with quantum modes and no thermal expansion, times Skodje and Truhlar's tunnelling factor for a parabolic barrier. A prefactor is one saddle's rate divided by exp(−barrier/kT), so it includes the zero-point energy, which the barrier leaves out. Every method's rate has r²SCAN's prefactor, in which any other mode within 15 cm⁻¹ of zero counts as 15. A site that has no such form, as one that traps nothing, has no value. A hop is a site's lowest of its sort in r²SCAN, even where the defect would sooner ionise. A site has no value where none of that sort was converged, and may have none where its search suggests a lower one, so those that have one needn't be typical. Nor has it one in a method in which the hop is shallow, with a filled level at its start or a counted saddle over the conduction edge or within 0.3 eV of it. Two sites of a cell that give the same values, as where they lead to one form, count once. Each quantity is over the sites that have it in all the methods shown, and a method that lacks over a fifth of its sites isn't shown. Sites are grouped by the metals about the vacant site, the hydroxyl's O or the hydride, and for a level about the O that was taken out.", "film's_making": "The film is modelled by 6 cubic and periodic cells of 154 atoms, with no surface and no hydrogen of their own. They're fully oxidised (In at +3, Ga at +3, Mg at +2), so no cation dopes them, and they have no carriers. A learned potential cooled each from a melt, at 30 K/ps from 1,900 to 700 K, at no pressure. Its cations began mixed at random, and cells so small can't show whether they would separate. r²SCAN relaxed the cells to zero pressure, though a cube keeps a shear stress, mostly of 1 to 2 GPa, and aged them: it put a vacancy (neutral, and +2) or a proton at each O, or a hydride beside each metal atom, relaxed, undid that and relaxed again, and kept forms that were over 0.04 eV lower with no O–O or metal–metal bond. A wider search can still find lower ones. A sputtered or ALD film isn't made so, and its structure may differ.", "known_errors": {"levels": "A random sample of defects was repeated, across some tens of amorphous oxides of In or Sn with various other cations. At the same structures, 34 r²SCAN levels differed in VASP by 0.03 eV, and 70 formation energies by 0.05 (root mean squares; 2 and 4% of the gap). From each method's conduction edge, 136 levels lay on average 0.53 eV higher in r²SCAN than in the RPA with G₀W₀'s edge, and 0.38 higher in HSE06 (20 and 14% of G₀W₀'s gap). DD-PBE0's and HISS's differed from the RPA's by 2 and 4% of it (root mean squares), though their gaps are 19 and 23% wider. None of those was a one-electron level, or that of a hydroxyl's own search. At 16 sites in ten oxides with other cations than In, Ga and Zn, about 50% more starts were added to r²SCAN's search for a hydroxyl at −1. Fourteen kept their energy within 0.05 eV. One came out 0.09 eV higher, and one 0.74 lower, which lowers its level by about a third of r²SCAN's gap. The following tests are of the same methods in amorphous In–Ga–Zn oxides. At 34 sites r²SCAN's search was repeated with twice the effort and another seed. Of their 60 forms, 49 kept their energy within 0.05 eV. Seven came out lower, by up to 0.4 eV (about 30% of r²SCAN's gap), and four higher, by up to 0.75. Forms in five compositions were relaxed again in cells eight times as large, in r²SCAN at the lower cutoff and with no new search. Some bare vacancies then gave their electrons to the band, and fell by 0.4 to 1.5 eV (30% of r²SCAN's gap or more), so the small cell can hold forms that a film wouldn't. They were all three neutral ones whose filled level lay within 0.3 eV of the conduction edge, three of 13 from there to 0.7, and seven of nine at +1 within 0.6, but none of 13 deeper forms. With electrons kept at the defect, 39 levels moved by 0.05 eV (root mean square; 4% of that gap), and 81 formation energies by 0.06, but 20 others, in which more than five atoms move over 0.5 Å, by 0.18 (15%). Those tests were made before the hydroxyl was searched at −1. With about twice the starts its energy stayed within 0.05 eV at 17 of 24 sites, fell at six, by up to 0.3 eV (about 25% of r²SCAN's gap), and rose at one, by 0.4. A site then also starts from the whole cell's other minima, which lowered about one in eight, by a median of 0.3 eV and up to 1.2. Others may be missed by as much. In cells eight times as large, 20 forms with two electrons trapped beside one H were relaxed again too. Five of the nine whose filled level lay over r²SCAN's conduction edge or within 0.3 eV of it gave them to the band, but none of 11 deeper ones. With their electrons kept, their levels moved by 0.05 eV (root mean square; 3% of r²SCAN's gap). With the hydroxyl, 13 r²SCAN levels differed in VASP by 0.02 eV (2% of the gap), and 11 lay on average 0.57 eV over the RPA's, HSE06's 0.36 over, DD-PBE0's 0.04 under and HISS's 0.06 over (19, 12, 1 and 2% of G₀W₀'s gap). The correction for images puts its whole charge at the H, which by a model of two point charges lowers its level by about 0.02 eV.", "hops": "A random sample of defects was repeated, across some tens of amorphous oxides of In or Sn with various other cations. At the same structures, 55 r²SCAN barriers differed in VASP by 0.04 eV (root mean square; 5% of their mean). Against the RPA at the same structures, 227 barriers differed by 14% of their mean in r²SCAN, 8% in HSE06, 7% in DD-PBE0 and 18% in HISS (root mean squares). On average r²SCAN's were 7% lower, and HISS's 7% higher. The following tests are of the same methods in amorphous In–Ga–Zn oxides, and not in this film. At 34 sites r²SCAN's search was repeated with twice the effort and another seed. Of their 50 lowest barriers, 37 stayed within 0.05 eV. The rest moved by a median of 24%, and three several-fold, mostly as the defect began in another form. At the full cutoff and with opposite finite differences, 12 hops' r²SCAN prefactors moved by 0.08 of a decade (root mean square; 20%), but the harmonic approximation itself wasn't tested. Converged again in cells eight times as large, in r²SCAN at the lower cutoff, 61 barriers moved by 0.10 eV (root mean square; 12% of their mean), and most where the defect rearranges the film widely. Nine more had saddles whose filled level lay over r²SCAN's conduction edge or within 0.3 eV of it, and at least four of those ionised. Even with their electrons kept at the defect, the nine fell by 25% on average (17% in HSE06 at those structures), and two by over 75%. "}, "lab_check": {"levels": "Nothing that this method gives for defects in this film has been checked against measurements. Against six measured amorphous oxides with Sn or Mg, HSE06's gaps were on average 31% too narrow, and HISS's and DD-PBE0's 12 and 15% off (root mean squares). What follows is of the same method in oxides of In, Ga and Zn alone. We found no measured thermodynamic level or formation energy of this defect in an amorphous film, so those and their trends with composition are unchecked. r²SCAN and HSE06 make H a shallow donor in crystalline ZnO, In₂O₃ and β-Ga₂O₃, as H or muonium is observed to be, while DD-PBE0 and HISS put its (+1/−1) level 0.3 eV under β-Ga₂O₃'s conduction edge. In dense amorphous InGaZnO₄ each method makes the lowest H⁺ stabler than the lowest H⁻ up to the conduction edge, in all eight cells, and in HSE06 no neutral atom was stable at any of 58 sites, as measured carriers and muons imply. A hydroxyl beside two trapped electrons, which was searched after that check, is stabler than the cell's lowest H⁺ at the edge in one of them in DD-PBE0 and HISS, and in none in r²SCAN or HSE06. With no bar set, H⁻'s filled level there (at the 50 or so sites where it stood out from the valence band) was on average 27% shallower in HSE06 than a measured state that grows with H but may be OH's, and 3 to 6% deeper in HISS and DD-PBE0. Five of hydrogen's harmonic wavenumbers in crystalline ZnO and In₂O₃ were 5.3% from measured ones in r²SCAN (root mean square, with the stretches' anharmonicity taken out), which just misses our bar of 5%. HSE06's gap of amorphous InGaZnO₄ is 21% under measured ones, and DD-PBE0's and HISS's are 8 to 9% over.", "hops": "Nothing that this method gives for defects in this film has been checked against measurements. Against six measured amorphous oxides with Sn or Mg, HSE06's gaps were on average 31% too narrow, and HISS's and DD-PBE0's 12 and 15% off (root mean squares). What follows is of the same method in oxides of In, Ga and Zn alone. We found no measurement of single hops in a film, or of H⁻'s, so only H⁺'s long-range diffusion was tested. For H⁺ in crystalline In₂O₃, HSE06's diffusivity at 450 °C was 6 times the measured one, within our bar of 30 times, but its activation energy was 44% (0.21 eV) too high, which misses our bar of 25%. In amorphous InGaZnO₄, HSE06's diffusivity (a geometric mean of eight cells) was off from four measured ones by a factor of 12 (from the logarithms' root mean square), within the bar of 30, being about 12 times too low at 100 °C and 19 times too high at 400. Its activation energy was 54% (0.44 eV) over the slope through those four, which misses the bar of 25%, and the other methods' were 46 to 68% over. The search was widened after the first comparison, in which HSE06 had a factor of 14 and 61%. The four are from one study, by way of a later paper's figure, of films rich in H whose ratio we took to be 1:1:1, and don't lie on one line: deuterium's slope up to 200 °C is 0.89 eV, and H's from 300 °C is 1.29. In crystalline ZnO, where we set no bar as measured slopes disagree, HSE06's diffusivity at 300 °C was about 85 times two measured ones, which traps may lower. Models of films' anneals and transistors' drift that were built on like calculations have missed their tests against measurements."}, "density_g/cm³": 5.2, "sites": "18 in 6 cells, each chosen at random, apart from its cell's others", "of_which_are_in_a_lower_form_of_their_cell,_to_which_the_defect_led,_and_needn't_be_typical": 1, "mean_gap_eV": {"r²SCAN": 1.89, "HSE06": 2.91, "DD-PBE0": 4.09, "HISS": 3.85, "HSE06, relaxed": 2.98}, "sites_that_trap_no_further_electrons_in_r²SCAN,_which_alone_searched_them": 0, "other_sites_by_their_stable_charge_at_the_conduction_edge,_before_any_hop": {"r²SCAN": {"+1": 18}, "HSE06": {"+1": 16, "−1": 2}, "DD-PBE0": {"−1": 16, "+1": 2}, "HISS": {"−1": 11, "+1": 7}, "HSE06, relaxed": {"+1": 15, "−1": 1}}, "sites_whose_lowest_way_out_found_in_r²SCAN_is_to_ionise,_by_charge": {"−1": 2}, "the level (+1/−1) from the conduction edge, in eV": {"sites": 16, "mean": {"r²SCAN": 0.41, "HSE06": 0.23, "DD-PBE0": -0.23, "HISS": -0.03, "HSE06, relaxed": 0.19}, "standard_deviation": {"r²SCAN": 0.16, "HSE06": 0.16, "DD-PBE0": 0.17, "HISS": 0.18, "HSE06, relaxed": 0.16}, "least": {"r²SCAN": 0.12, "HSE06": -0.03, "DD-PBE0": -0.49, "HISS": -0.28, "HSE06, relaxed": -0.07}, "most": {"r²SCAN": 0.72, "HSE06": 0.54, "DD-PBE0": 0.08, "HISS": 0.29, "HSE06, relaxed": 0.5}, "note": "At 2 of those 16 sites it rests on a form that is shallow in r²SCAN, with a filled level over the conduction edge or within 0.3 eV of it, and half or more of such forms ionised in a larger cell of an In–Ga–Zn oxide."}, "the level (+1/−1) from the conduction edge once each charge has made the most downhill of its lowest few hops, if any, in eV": {"sites": 16, "mean": {"r²SCAN": 0.45, "HSE06": 0.28, "DD-PBE0": -0.18, "HISS": 0.02, "HSE06, relaxed": 0.24}, "standard_deviation": {"r²SCAN": 0.15, "HSE06": 0.15, "DD-PBE0": 0.16, "HISS": 0.17, "HSE06, relaxed": 0.16}, "least": {"r²SCAN": 0.23, "HSE06": 0.05, "DD-PBE0": -0.42, "HISS": -0.23, "HSE06, relaxed": 0.01}, "most": {"r²SCAN": 0.72, "HSE06": 0.54, "DD-PBE0": 0.08, "HISS": 0.28, "HSE06, relaxed": 0.5}, "note": "At 2 of those 16 sites it rests on a form that is shallow in r²SCAN, with a filled level over the conduction edge or within 0.3 eV of it, and half or more of such forms ionised in a larger cell of an In–Ga–Zn oxide."}, "the formation energy at charge +1, in eV": {"sites": 18, "mean": {"r²SCAN": -0.42, "HSE06": -0.26, "DD-PBE0": 0.21, "HISS": 0.06, "HSE06, relaxed": -0.22}, "standard_deviation": {"r²SCAN": 0.27, "HSE06": 0.27, "DD-PBE0": 0.28, "HISS": 0.3, "HSE06, relaxed": 0.27}, "least": {"r²SCAN": -0.9, "HSE06": -0.66, "DD-PBE0": -0.19, "HISS": -0.37, "HSE06, relaxed": -0.61}, "most": {"r²SCAN": 0.09, "HSE06": 0.24, "DD-PBE0": 0.74, "HISS": 0.62, "HSE06, relaxed": 0.28}, "HSE06's_mean_by_the_metals": {"In2Mg": "-0.23 at 5 sites", "InMg2": "-0.59 at 4 sites"}}, "the formation energy at charge −1, in eV": {"sites": 16, "mean": {"r²SCAN": 0.46, "HSE06": 0.25, "DD-PBE0": -0.21, "HISS": 0.04, "HSE06, relaxed": 0.21}, "standard_deviation": {"r²SCAN": 0.36, "HSE06": 0.37, "DD-PBE0": 0.38, "HISS": 0.42, "HSE06, relaxed": 0.37}, "least": {"r²SCAN": -0.25, "HSE06": -0.53, "DD-PBE0": -1.02, "HISS": -0.82, "HSE06, relaxed": -0.59}, "most": {"r²SCAN": 0.99, "HSE06": 0.76, "DD-PBE0": 0.31, "HISS": 0.56, "HSE06, relaxed": 0.71}, "note": "At 2 of those 16 sites it rests on a form that is shallow in r²SCAN, with a filled level over the conduction edge or within 0.3 eV of it, and half or more of such forms ionised in a larger cell of an In–Ga–Zn oxide."}, "the highest filled Kohn–Sham level with over 8% on H, where that is near or over the valence edge, at charge −1, from the conduction edge, in eV": {"sites": 15, "mean": {"r²SCAN": -1.57, "HSE06": -2.42, "DD-PBE0": -3.55, "HISS": -3.21, "HSE06, relaxed": -2.47}, "standard_deviation": {"r²SCAN": 0.22, "HSE06": 0.24, "DD-PBE0": 0.25, "HISS": 0.26, "HSE06, relaxed": 0.24}, "least": {"r²SCAN": -1.96, "HSE06": -2.86, "DD-PBE0": -4.0, "HISS": -3.66, "HSE06, relaxed": -2.9}, "most": {"r²SCAN": -1.07, "HSE06": -1.87, "DD-PBE0": -2.98, "HISS": -2.62, "HSE06, relaxed": -1.93}, "HSE06's_mean_by_the_metals": {"In2": "-2.29 at 4 sites", "InMg": "-2.53 at 4 sites"}, "note": "It leaves out any site whose level is buried in the valence band in one of these methods, and so may be too shallow."}, "the trapped electrons' Kohn–Sham level, where it's the highest filled one, at charge −1, from the conduction edge, in eV": {"sites": 16, "mean": {"r²SCAN": -0.78, "HSE06": -1.37, "DD-PBE0": -2.4, "HISS": -1.9, "HSE06, relaxed": -1.46}, "standard_deviation": {"r²SCAN": 0.39, "HSE06": 0.46, "DD-PBE0": 0.49, "HISS": 0.54, "HSE06, relaxed": 0.42}, "least": {"r²SCAN": -1.41, "HSE06": -2.07, "DD-PBE0": -3.13, "HISS": -2.67, "HSE06, relaxed": -2.12}, "most": {"r²SCAN": -0.19, "HSE06": -0.64, "DD-PBE0": -1.59, "HISS": -0.98, "HSE06, relaxed": -0.79}, "note": "It leaves out any site whose level is buried in the valence band in one of these methods, and so may be too shallow. At 2 of those 16 sites it rests on a form that is shallow in r²SCAN, with a filled level over the conduction edge or within 0.3 eV of it, and half or more of such forms ionised in a larger cell of an In–Ga–Zn oxide."}, "the level (+1/−1) from the conduction edge with H⁻ alone at −1, in eV": {"sites": 18, "mean": {"r²SCAN": 0.69, "HSE06": 0.54, "DD-PBE0": 0.04, "HISS": 0.19, "HSE06, relaxed": 0.5}, "standard_deviation": {"r²SCAN": 0.16, "HSE06": 0.16, "DD-PBE0": 0.17, "HISS": 0.18, "HSE06, relaxed": 0.16}, "least": {"r²SCAN": 0.35, "HSE06": 0.25, "DD-PBE0": -0.23, "HISS": -0.06, "HSE06, relaxed": 0.2}, "most": {"r²SCAN": 0.95, "HSE06": 0.76, "DD-PBE0": 0.27, "HISS": 0.44, "HSE06, relaxed": 0.72}}, "the formation energy at charge −1 with H⁻ alone, in eV": {"sites": 18, "mean": {"r²SCAN": 0.95, "HSE06": 0.81, "DD-PBE0": 0.3, "HISS": 0.45, "HSE06, relaxed": 0.77}, "standard_deviation": {"r²SCAN": 0.24, "HSE06": 0.26, "DD-PBE0": 0.27, "HISS": 0.3, "HSE06, relaxed": 0.26}, "least": {"r²SCAN": 0.45, "HSE06": 0.21, "DD-PBE0": -0.34, "HISS": -0.28, "HSE06, relaxed": 0.16}, "most": {"r²SCAN": 1.32, "HSE06": 1.18, "DD-PBE0": 0.68, "HISS": 0.91, "HSE06, relaxed": 1.13}, "HSE06's_mean_by_the_metals": {"In2": "0.76 at 4 sites", "InMg": "0.59 at 4 sites"}}, "the energy at charge −1 of the hydroxyl beside trapped electrons, over H⁻'s, in eV": {"sites": 16, "mean": {"r²SCAN": -0.52, "HSE06": -0.59, "DD-PBE0": -0.54, "HISS": -0.45, "HSE06, relaxed": -0.6}, "standard_deviation": {"r²SCAN": 0.35, "HSE06": 0.32, "DD-PBE0": 0.33, "HISS": 0.34, "HSE06, relaxed": 0.33}, "least": {"r²SCAN": -1.2, "HSE06": -1.32, "DD-PBE0": -1.3, "HISS": -1.26, "HSE06, relaxed": -1.33}, "most": {"r²SCAN": 0.12, "HSE06": -0.05, "DD-PBE0": -0.01, "HISS": 0.04, "HSE06, relaxed": -0.06}, "note": "At 2 of those 16 sites it rests on a form that is shallow in r²SCAN, with a filled level over the conduction edge or within 0.3 eV of it, and half or more of such forms ionised in a larger cell of an In–Ga–Zn oxide."}, "the barrier of the lowest hop found at charge +1 (the proton moves to another O), in eV": {"sites": 17, "mean": {"r²SCAN": 0.66, "HSE06": 0.69, "DD-PBE0": 0.71, "HISS": 0.75, "HSE06, relaxed": 0.69}, "standard_deviation": {"r²SCAN": 0.27, "HSE06": 0.27, "DD-PBE0": 0.27, "HISS": 0.28, "HSE06, relaxed": 0.27}, "least": {"r²SCAN": 0.24, "HSE06": 0.35, "DD-PBE0": 0.37, "HISS": 0.41, "HSE06, relaxed": 0.35}, "most": {"r²SCAN": 1.17, "HSE06": 1.2, "DD-PBE0": 1.23, "HISS": 1.29, "HSE06, relaxed": 1.21}, "HSE06's_mean_by_the_metals": {"In2Mg": "0.58 at 5 sites", "InMg2": "1.00 at 4 sites"}}, "log10 of the rate per second of the lowest hop found at charge +1 (the proton moves to another O), at 100 °C": {"sites": 17, "mean": {"r²SCAN": 5.2, "HSE06": 4.8, "DD-PBE0": 4.6, "HISS": 4.0, "HSE06, relaxed": 4.8}, "standard_deviation": {"r²SCAN": 4.2, "HSE06": 4.1, "DD-PBE0": 4.1, "HISS": 4.2, "HSE06, relaxed": 4.1}}, "log10 of the rate per second of the lowest hop found at charge +1 (the proton moves to another O), at 250 °C": {"sites": 17, "mean": {"r²SCAN": 7.5, "HSE06": 7.2, "DD-PBE0": 7.0, "HISS": 6.6, "HSE06, relaxed": 7.2}, "standard_deviation": {"r²SCAN": 3.0, "HSE06": 2.9, "DD-PBE0": 2.9, "HISS": 3.0, "HSE06, relaxed": 2.9}}, "log10 of the rate per second of the lowest hop found at charge +1 (the proton moves to another O), at 400 °C": {"sites": 17, "mean": {"r²SCAN": 8.7, "HSE06": 8.5, "DD-PBE0": 8.4, "HISS": 8.1, "HSE06, relaxed": 8.5}, "standard_deviation": {"r²SCAN": 2.4, "HSE06": 2.3, "DD-PBE0": 2.3, "HISS": 2.4, "HSE06, relaxed": 2.3}}, "the barrier of the lowest hop found at charge −1 (H moves among the metals), in eV": {"sites": 17, "mean": {"r²SCAN": 0.84, "HSE06": 0.87, "DD-PBE0": 0.89, "HISS": 0.94, "HSE06, relaxed": 0.87}, "standard_deviation": {"r²SCAN": 0.3, "HSE06": 0.31, "DD-PBE0": 0.33, "HISS": 0.36, "HSE06, relaxed": 0.31}, "least": {"r²SCAN": 0.23, "HSE06": 0.29, "DD-PBE0": 0.28, "HISS": 0.29, "HSE06, relaxed": 0.28}, "most": {"r²SCAN": 1.46, "HSE06": 1.48, "DD-PBE0": 1.53, "HISS": 1.65, "HSE06, relaxed": 1.48}, "HSE06's_mean_by_the_metals": {"In2": "0.88 at 4 sites", "InMg": "0.95 at 4 sites"}, "note": "In r²SCAN the defect would probably ionise first at 1 of them."}, "log10 of the rate per second of the lowest hop found at charge −1 (H moves among the metals), at 100 °C": {"sites": 16, "mean": {"r²SCAN": 2.0, "HSE06": 1.7, "DD-PBE0": 1.5, "HISS": 0.8, "HSE06, relaxed": 1.7}, "standard_deviation": {"r²SCAN": 4.0, "HSE06": 4.1, "DD-PBE0": 4.2, "HISS": 4.6, "HSE06, relaxed": 4.1}}, "log10 of the rate per second of the lowest hop found at charge −1 (H moves among the metals), at 250 °C": {"sites": 16, "mean": {"r²SCAN": 5.2, "HSE06": 5.0, "DD-PBE0": 4.8, "HISS": 4.3, "HSE06, relaxed": 5.0}, "standard_deviation": {"r²SCAN": 2.9, "HSE06": 2.9, "DD-PBE0": 3.0, "HISS": 3.2, "HSE06, relaxed": 2.8}}, "log10 of the rate per second of the lowest hop found at charge −1 (H moves among the metals), at 400 °C": {"sites": 16, "mean": {"r²SCAN": 7.0, "HSE06": 6.8, "DD-PBE0": 6.7, "HISS": 6.3, "HSE06, relaxed": 6.8}, "standard_deviation": {"r²SCAN": 2.2, "HSE06": 2.2, "DD-PBE0": 2.3, "HISS": 2.4, "HSE06, relaxed": 2.2}}, "the barrier of the lowest hop found at charge −1 (from H on metal to a hydroxyl), in eV": {"sites": 10, "mean": {"HSE06": 1.17, "DD-PBE0": 1.23, "HISS": 1.37, "HSE06, relaxed": 1.18}, "standard_deviation": {"HSE06": 0.54, "DD-PBE0": 0.55, "HISS": 0.58, "HSE06, relaxed": 0.54}, "least": {"HSE06": 0.64, "DD-PBE0": 0.7, "HISS": 0.82, "HSE06, relaxed": 0.65}, "most": {"HSE06": 2.48, "DD-PBE0": 2.57, "HISS": 2.79, "HSE06, relaxed": 2.48}, "note": "In r²SCAN the hop is shallow at 3 of them, where a larger cell would probably lower its barrier."}, "log10 of the rate per second of the lowest hop found at charge −1 (from H on metal to a hydroxyl), at 100 °C": {"sites": 10, "mean": {"HSE06": -1.5, "DD-PBE0": -2.3, "HISS": -4.1, "HSE06, relaxed": -1.6}, "standard_deviation": {"HSE06": 7.0, "DD-PBE0": 7.1, "HISS": 7.5, "HSE06, relaxed": 7.0}}, "log10 of the rate per second of the lowest hop found at charge −1 (from H on metal to a hydroxyl), at 250 °C": {"sites": 10, "mean": {"HSE06": 2.7, "DD-PBE0": 2.1, "HISS": 0.8, "HSE06, relaxed": 2.7}, "standard_deviation": {"HSE06": 4.9, "DD-PBE0": 5.0, "HISS": 5.3, "HSE06, relaxed": 4.9}}, "log10 of the rate per second of the lowest hop found at charge −1 (from H on metal to a hydroxyl), at 400 °C": {"sites": 10, "mean": {"HSE06": 5.1, "DD-PBE0": 4.6, "HISS": 3.6, "HSE06, relaxed": 5.1}, "standard_deviation": {"HSE06": 3.7, "DD-PBE0": 3.8, "HISS": 4.0, "HSE06, relaxed": 3.7}}}